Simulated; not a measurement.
{"formula": "Pb(IO3)2", "space_group": "P2_1/c", "property": "vacancy", "of": {"defect": "Pb vacancy", "charge": 0}, "method": {"name": "r²SCAN supercell, relaxed in a fixed cell", "program": "dft", "known_error": "In 25 pure metals the vacancy's energy was 0.3 eV from the measured one on average and up to 1.1 eV off, and five vacancies other than O's in compounds with a gap were 0.2 to 1.1 eV too low; no alloy or metallic compound was checked, and of magnetic compounds only two oxides, whose O vacancies were 0.3 and 0.9 eV too high."}, "notes": ["Only the neutral defect was calculated, though in a crystal with a gap a charged one may cost less.", "The values leave out spin–orbit coupling.", "The remaining notes are on the crystal's structure and ground state.", "The gap in r²SCAN is typically 20 to 30% too narrow, by our tests.", "With spin–orbit coupling a gap in r²SCAN is usually too narrow, so it needn't be nearer the real one than the gap without."], "caution": "The crystal's structure or ground state is in some doubt; see the notes after the results.", "values": {"formation_energy_with_its_atom_put_in_its_element_eV": null, "element_as": null, "change_of_net_moment_muB": null}, "structure": {"cell": {"a": 6.947, "b": 13.269, "c": 7.148, "beta": 116.77}, "sites": [["Pb", "4e", 0.0281, 0.1299, 0.3396], ["I", "4e", 0.3337, 0.6178, 0.8784], ["I", "4e", 0.337, 0.116, 0.972], ["O", "4e", 0.0845, 0.1679, 0.9501], ["O", "4e", 0.1491, 0.5566, 0.9608], ["O", "4e", 0.2685, 0.5175, 0.4461], ["O", "4e", 0.2959, 0.7477, 0.9284], ["O", "4e", 0.3116, 0.1461, 0.7134], ["O", "4e", 0.4175, 0.0943, 0.3815]], "relaxed_in": "r²SCAN", "starting_structure": "a calculated one from the Materials Cloud three-dimensional crystals database, as copied in the data set Massive Atomic Diversity"}, "ground_state": {"method": "r²SCAN", "program": "dft", "energy_above_hull_meV_per_atom": 0, "magnetic_order": "none"}, "notes_on_the_results": {"notes": ["Its energy isn't settled. Of the 74 atoms over 5.1 Å away, it moves 3 by more than the 0.5 Å that is allowed. The largest such move is O's 0.93 Å, so the supercell may be too small for it, or the crystal unstable. In a supercell of 108 atoms that repeats every 12.0 Å, the calculation gave 6.01 eV for the vacancy, against fcc Pb (space group Fm-3m). A lone vacancy's energy in this crystal may be very different, so nothing here counts as a value. A learned potential (PET-OMat) gave DFT its first guess. Four further starting structures for DFT had a new bond between two of the vacancy's anions. Those gave no clearly lower form.", "The remaining notes are on the crystal's structure and ground state.", "The ground state's band edges weren't searched for again with spin–orbit coupling, so its gap with that may be too wide."]}, "run_times": {"this_property": ["The learned potential PET-OMat, relaxations of a supercell with a vacancy (107 atoms, 1 defect position): 6.4 min on 16 vCPUs (AMD EPYC).", "r²SCAN relaxation in a fixed cell, 8 runs (4 k-points): from 45 s (108 atoms, 8 steps) to 5.3 min (107 atoms, 16 steps) on 16 vCPUs, summing to 29 min.", "r²SCAN single point, 18 runs: from 11 s (36 atoms, 36 k-points) to 2.7 min (107 atoms, 12 k-points) on 16 vCPUs, summing to 22 min.", "r²SCAN single point (36 atoms, 12 k-points): 26 s on 4 vCPUs (Intel Xeon).", "Together these used 15 vCPU-hours.", "Its runs, timed or not, include those on the perfect crystal, but not any shared ones behind its element's energy."]}}